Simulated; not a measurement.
{"formula": "Ta5Ga2Si", "space_group": "I4/mcm", "property": "Bader charges", "method": {"name": "r²SCAN, with Bader's analysis of the density", "program": "our DFT code", "known_error": "In our tests on over 100 crystals, our DFT code's and VASP's mean charges of an element differed by 0.01 e in the median, and by about 0.3 e at most, in perchlorates, where our DFT code's match a calculation with all the electrons."}, "notes": ["Sites are numbered by element in the order of the structure's list, and are given only where an element's atoms differ by 0.05 e or more.", "A Bader charge is not an oxidation state: in a salt it's usually smaller, and in an alloy it also counts how the atoms share the space.", "Our own script averages the atoms' charges, and gives any maximum of the density on a bond between two like atoms of a non-metal or metalloid to those atoms.", "Electrons between the atoms, as in an electride, count as an atom's unless the density has a maximum there.", "The values leave out spin–orbit coupling."], "values": {"mean_charges_e": {"Ta": 0.68, "Ga": -1.01, "Si": -1.39}, "charges_of_unlike_sites_e": {"Ta1": 0.6, "Ta2": 0.7}, "mean_basin_volumes_Å3": {"Ta": 16.2, "Ga": 15.7, "Si": 18.5}}, "structure": {"cell": {"a": 6.615, "c": 11.954}, "sites": [["Ta", "4c", 0, 0, 0], ["Ta", "16l", 0.1647, 0.6647, 0.1543], ["Ga", "8h", 0.368, 0.868, 0], ["Si", "4a", 0, 0, 0.25]], "relaxed_in": "r²SCAN", "starting_structure": "a calculated one, made by putting other elements into a structure from the Materials Project or the Crystallography Open Database and relaxing it with the learned potential PET-OMat"}, "ground_state": {"method": "r²SCAN", "program": "our DFT code", "energy_above_hull_meV_per_atom": 33, "magnetic_order": "none"}, "run_times": {"this_property": ["Our DFT code, r²SCAN single point with Bader charges (16 atoms, 432 k-points): 21 s on 16 vCPUs (AMD EPYC)."]}}